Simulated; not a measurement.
{"formula": "ZrS2", "space_group": "P-3m1", "property": "the gap and the moments in a hybrid functional", "method": {"name": "a hybrid functional, starting from the crystal as relaxed in r²SCAN+rVV10", "program": "dft", "settings": {"hybrid": "r2SCANh"}, "run_in": "r²SCANh", "as_run": ["The DFT code calculated the crystal as relaxed in r²SCAN+rVV10, with no atom moved, in r²SCANh, which has 10% exact exchange at every range, with the rest of exchange and correlation from r²SCAN."], "in_general": "Bands and any moments are made self-consistent in the hybrid from the ground state's magnetic order, with atoms held and without spin–orbit coupling. The less a crystal screens, the more exact exchange it needs. In our tests against 125 nonmagnetic solids' measured gaps, HSE06 was mostly nearer where PBE0 gave under 5 eV, which averaged 0.5 too wide. PBE0 was nearer above. Beyond 6.5 eV both fell short. The DFT code gives the levels and the moments, and our own scripts find the band edges among them."}, "notes": ["The DFT code calculated the crystal as relaxed in r²SCAN+rVV10, with no atom moved, in r²SCANh, which has 10% exact exchange at every range, with the rest of exchange and correlation from r²SCAN."], "values": {"band_gap_by_r²SCANh_in_eV": 1.73}, "structure": {"cell": {"a": 3.674, "c": 5.86}, "sites": [["Zr", "1a", 0, 0, 0], ["S", "2d", "1/3", "2/3", 0.2462]], "relaxed_in": "r²SCAN+rVV10", "starting_structure": "a calculated one from the Materials Project"}, "notes_on_the_results": {"notes": ["Band gap (r²SCANh): 1.73 eV, indirect, from a point near k = (0.06, 0.03, 0) to L. The least direct gap is 2.39 eV, at Γ. r²SCAN+rVV10's own gap is 1.16 eV, and its least direct gap is 1.80 eV. Here k is in the reciprocal axes of the conventional cell."]}, "run_times": {"this_calculation": ["r²SCANh single point with band energies (3 atoms, 288 k-points, bands at 3 k-points): 20 s on 16 vCPUs (AMD EPYC)."]}}